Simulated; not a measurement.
{"formula": "HfZr2Sn4Sb2", "space_group": "C2", "property": "Bader charges", "method": {"name": "r²SCAN, with Bader's analysis of the density", "program": "our DFT code", "known_error": "In our tests on over 100 crystals, our DFT code's and VASP's mean charges of an element differed by 0.01 e in the median, and by about 0.3 e at most, in perchlorates, where our DFT code's match a calculation with all the electrons."}, "notes": ["Sites are numbered by element in the order of the structure's list, and are given only where an element's atoms differ by 0.05 e or more.", "A Bader charge is not an oxidation state: in a salt it's usually smaller, and in an alloy it also counts how the atoms share the space.", "Our own script averages the atoms' charges, and gives any maximum of the density on a bond between two like atoms of a non-metal or metalloid to those atoms.", "Electrons between the atoms, as in an electride, count as an atom's unless the density has a maximum there.", "The values leave out spin–orbit coupling.", "The remaining notes are on the crystal's structure and ground state.", "r²SCAN puts grey tin, the reference for Sn, about 0.1 eV per atom too far below white tin, the metal (against the real difference in Mehl et al., arXiv:2010.07168). So a metal's formation energy can be about 0.1 eV too high for each Sn atom, as our fit to measured intermetallics also finds, with a wide scatter. That changes its energy above the hull only where elemental Sn is a competing phase."], "structure": {"cell": {"a": 5.547, "b": 9.64, "c": 7.617, "beta": 90.35}, "sites": [["Hf", "2a", 0, 0, 0], ["Zr", "4c", 0.2424, 0.2407, 0.6628], ["Sn", "2a", 0, 0.3305, 0], ["Sn", "2a", 0, 0.6678, 0], ["Sn", "4c", 0.2449, 0.9075, 0.6701], ["Sb", "4c", 0.2455, 0.574, 0.668]], "relaxed_in": "r²SCAN", "starting_structure": "a calculated one, made by putting other elements into a structure from the Materials Project or the Crystallography Open Database and relaxing it with the learned potential PET-OMat"}, "values": {"mean_charges_e": {"Hf": 1.27, "Zr": 1.28, "Sn": -0.54, "Sb": -0.84}, "charges_of_unlike_sites_e": {"Sn1": -0.62, "Sn2": -0.5, "Sn3": -0.52}, "mean_basin_volumes_Å3": {"Hf": 16.9, "Zr": 16.5, "Sn": 24.9, "Sb": 27.0}}, "ground_state": {"method": "r²SCAN", "program": "our DFT code", "energy_above_hull_meV_per_atom": 37, "magnetic_order": "none"}, "run_times": {"this_property": ["Our DFT code, r²SCAN single point with Bader charges (9 atoms, 486 k-points): 25 s on 16 vCPUs (AMD EPYC)."]}}